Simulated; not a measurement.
{"formula": "Cs3PrSm2Se6", "space_group": "C2/m", "property": "effective masses", "method": {"name": "r²SCAN+rVV10 without spin–orbit coupling or phonons, as the bare bands' conductivity masses, averaged over each edge's carriers at 300 K", "program": "Our DFT code and BoltzTraP2 26.3.1", "known_error": "We have no test with 4f electrons in the core, and in our tests against HSE06 with spin–orbit coupling, r²SCAN's mean masses were 8% off for the electrons of 12 semiconductors and 13% off for the holes of nine, which were mostly too light."}, "notes": ["A carrier's mass is the harmonic mean over directions.", "The distance to the next band is the least at one k-point, among the states within 0.1 eV of the edge.", "Real 4f levels, which are left out, can lie within the gap, and then take the place of a band edge.", "Coordinates of k are in the reciprocal axes of the conventional cell.", "The remaining notes are on the crystal's structure and ground state.", "Pr and Sm are calculated as trivalent, with their 4f electrons held in the core, so those moments and levels are left out. Their PAW files are pslibrary's, regenerated with an added f projector that was set by agreement with VASP.", "Sm's empty 4f level may really lie below the conduction band, and narrow the gap.", "The gap in r²SCAN+rVV10 is usually too narrow, unless a real 4f level lies inside it."], "values": {"electron_mass_mₑ": 0.49, "electron_masses_by_direction_mₑ": {"along b": 0.44, "along a": 0.44, "normal to the ab plane": 0.6}, "electron_density_of_states_mass_mₑ": 1.2, "effective_density_of_conduction_states_at_300_K_per_cm3": 3.3e+19, "conduction_bottom_at": "zone-boundary point k = (0, 1, 0)", "distance_to_the_next_conduction_band_eV": 0.47, "hole_mass_mₑ": 0.82, "hole_masses_by_direction_mₑ": {"along b": 0.59, "along a": 0.59, "normal to the ab plane": 3.6}, "hole_density_of_states_mass_mₑ": 1.5, "effective_density_of_valence_states_at_300_K_per_cm3": 4.7e+19, "valence_top_at": "Γ", "distance_to_the_next_valence_band_eV": 0.0}, "structure": {"cell": {"a": 7.486, "b": 12.967, "c": 8.702, "beta": 106.67}, "sites": [["Cs", "2a", 0, 0, 0], ["Cs", "4g", 0, 0.3346, 0], ["Pr", "2d", 0, 0.5, 0.5], ["Sm", "4h", 0, 0.1668, 0.5], ["Se", "4i", 0.2251, 0, 0.6909], ["Se", "8j", 0.2332, 0.3307, 0.6915]], "relaxed_in": "r²SCAN+rVV10", "starting_structure": "a calculated one from the Alexandria database"}, "ground_state": {"method": "r²SCAN+rVV10", "program": "our DFT code", "energy_above_hull_meV_per_atom": 2, "magnetic_order_without_4f_moments": "none"}, "notes_on_the_results": {"notes": ["Two bands meet at the valence top, to within 5 meV."]}, "run_times": {"this_property": ["Our DFT code, r²SCAN+rVV10 single point with band energies, 6 runs (12 atoms, 3×3×3 k-mesh): from 18 s (bands at 55 k-points) to 75 s (bands at 298 k-points) on 16 vCPUs (Intel Xeon), summing to 3.6 min.", "BoltzTraP2, band interpolation and Boltzmann transport (12 atoms, 6 bands, 639 irreducible k-points): 32 s on 4 vCPUs (AMD EPYC).", "Together these used 61 vCPU-minutes."]}}